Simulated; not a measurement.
{"formula": "LiAl(PO4)F", "space_group": "P-1", "property": "refractive index and optical absorption", "method": {"name": "r²SCAN by independent particles, moved to HSE06's gap, without excitons, local fields, phonons or spin–orbit coupling", "program": "dft", "known_error": "In our tests on 54 crystals with direct gaps over 1.2 eV, it missed the refractive index measured below the gap by 3% on average, while Abbe numbers were about a quarter too high, and absorption near the edge was often only half the measured."}, "notes": ["The onsets share the error of HSE06's gap. In our tests on 19 crystals other than halides to which it gave over 6 eV, HSE06 missed the measured gap, mostly an edge of absorption, by 0.65 eV on average, and was usually too narrow.", "The remaining notes are on the crystal's structure and ground state.", "The gap in r²SCAN is typically 20 to 30% too narrow, by our tests."], "structure": {"cell": {"a": 5.067, "b": 5.139, "c": 6.921, "alpha": 107.67, "beta": 107.46, "gamma": 98.44}, "sites": [["Li", "2i", 0.2734, 0.6238, 0.2593], ["Al", "1a", 0, 0, 0], ["Al", "1b", 0, 0, 0.5], ["P", "2i", 0.3248, 0.6467, 0.7491], ["O", "2i", 0.1185, 0.6806, 0.8744], ["O", "2i", 0.2553, 0.7889, 0.5809], ["O", "2i", 0.2994, 0.3307, 0.6368], ["O", "2i", 0.3618, 0.2361, 0.0973], ["F", "2i", 0.0904, 0.9262, 0.2528]], "relaxed_in": "r²SCAN", "starting_structure": "a calculated one from the Materials Project"}, "values": {"refractive_index_at_long_wavelengths": 1.57, "electronic_permittivity": 2.45, "refractive_index_at_589_nm": 1.57, "refractive_index_at_589_nm_by_polarisation": {"at 50° from b": 1.57, "at 8° from c": 1.57, "at 35° from a": 1.58}, "birefringence_at_long_wavelengths": 0.015, "birefringence_at_589_nm": 0.015, "abbe_number": 100, "onset_of_direct_absorption_at_1_per_μm_eV": 9.27, "onset_above_band_gap_eV": 1.13, "onset_of_direct_absorption_at_10_per_μm_eV": 9.92, "direct_absorption_at_589_nm_per_μm": 0, "efficiency_of_an_ideal_solar_cell_0.5_μm_thick_by_direct_absorption_percent": 0.0}, "measured": ["Measured: refractive index 1.6 (amblygonite, at 589 nm, natural mineral).", "Measured: refractive index 1.6 (amblygonite, at 589 nm, single listed index).", "Measured: size of the birefringence 0.027 (amblygonite).", "Measured: size of the birefringence 0.02 (amblygonite)."], "ground_state": {"method": "r²SCAN", "program": "dft", "energy_above_hull_meV_per_atom": 0, "magnetic_order": "none"}, "notes_on_the_results": {"notes": ["Every transition is moved up by 1.17 eV, which makes the least direct gap 8.19 eV, as in HSE06. The band gap in HSE06 is 8.14 eV, and without phonons nothing is absorbed between the two.", "The transition across r²SCAN's least direct gap, at Γ, is forbidden or nearly so: its Kane energy 2|p|²/m is under 0.01 eV. The first transition at that point whose mean Kane energy is 1 eV or more lies 1.36 eV higher.", "Direct absorption that is under 1 per μm, but can still matter in a thick piece, begins at the least direct gap of 8.19 eV.", "Some polarisation reaches 1 per μm at 8.89 eV, and at 9.49 eV all of them do, a spread of 0.61 eV. The first polarisation lies at 43° from b and the last at 17° from c, 86° apart.", "Up to 15 eV, the mean ε₂, smoothed by 0.1 eV, has a peak of 3.2 at 12.1 eV."]}, "run_times": {"this_property": ["HSE06 single point with band energies (16 atoms, 45 k-points, bands at 6 k-points): 12 s on 16 vCPUs (AMD EPYC).", "r²SCAN single point with independent-particle optics (16 atoms, 120 k-points, 60-point k-mesh for the optics, 86 bands, k·p interpolation between the k-points): 38 s on 4 vCPUs (AMD EPYC).", "r²SCAN single point with independent-particle optics (16 atoms, 120 k-points, 1 k-point for the optics, 31 empty bands): 18 s on 4 vCPUs (Intel Xeon).", "Together these used 6.9 vCPU-minutes."]}}